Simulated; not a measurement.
{"formula": "CoMn5(PO4)6", "space_group": "P1", "property": "band gap", "method": {"name": "HSE06, without phonons or spin–orbit coupling", "program": "dft", "known_error": "In our tests on 44 magnetic insulators of 3d metals, HSE06 missed the measured gap, mostly an edge of absorption, by 0.7 eV on average, and was usually too wide."}, "notes": ["The least direct gap is taken within one spin.", "Coordinates of k are in the reciprocal axes of the conventional cell.", "The remaining notes are on the crystal's structure and ground state.", "r²SCAN+U can choose the wrong magnetic order, or give one to a crystal that really has none.", "With a U, an order of the d orbitals can distort a crystal far more than it really does."], "caution": "The crystal's structure or ground state is in some doubt; see the notes after the results.", "structure": {"cell": {"a": 8.387, "b": 8.428, "c": 8.469, "alpha": 60.33, "beta": 60.34, "gamma": 89.55}, "sites": [["Co", "1a", 0, 0, 0], ["Mn", "1a", 0.3645, 0.7888, 0.4191], ["Mn", "1a", 0.4286, 0.1397, 0.7182], ["Mn", "1a", 0.5051, 0.501, 0.9963], ["Mn", "1a", 0.8637, 0.2847, 0.4247], ["Mn", "1a", 0.9378, 0.6453, 0.7103], ["P", "1a", 0.1787, 0.3894, 0.9304], ["P", "1a", 0.183, 0.6796, 0.2106], ["P", "1a", 0.1913, 0.1093, 0.4922], ["P", "1a", 0.6824, 0.8912, 0.5054], ["P", "1a", 0.6845, 0.6009, 0.2115], ["P", "1a", 0.6872, 0.1909, 0.9108], ["O", "1a", 0.0009, 0.1432, 0.5254], ["O", "1a", 0.002, 0.5199, 0.3272], ["O", "1a", 0.151, 0.5514, 0.7639], ["O", "1a", 0.1673, 0.6898, 0.3945], ["O", "1a", 0.1777, 0.9157, 0.5127], ["O", "1a", 0.1959, 0.8746, 0.0343], ["O", "1a", 0.2013, 0.2266, 0.8945], ["O", "1a", 0.2076, 0.089, 0.673], ["O", "1a", 0.3664, 0.4573, 0.9012], ["O", "1a", 0.3709, 0.2708, 0.2724], ["O", "1a", 0.3711, 0.6452, 0.0862], ["O", "1a", 0.4966, 0.8429, 0.5268], ["O", "1a", 0.4997, 0.6303, 0.3479], ["O", "1a", 0.5055, 0.032, 0.1139], ["O", "1a", 0.6742, 0.0593, 0.5381], ["O", "1a", 0.6765, 0.4017, 0.383], ["O", "1a", 0.6815, 0.2196, 0.7171], ["O", "1a", 0.69, 0.5812, 0.0352], ["O", "1a", 0.6906, 0.7233, 0.6953], ["O", "1a", 0.6955, 0.387, 0.8873], ["O", "1a", 0.8656, 0.9403, 0.2957], ["O", "1a", 0.8681, 0.7601, 0.0798], ["O", "1a", 0.8742, 0.1603, 0.8882], ["O", "1a", 0.9982, 0.3156, 0.1583]], "relaxed_in": "r²SCAN+U (U = 2.3 eV on Co and 1.7 eV on Mn)", "starting_structure": "a calculated one from the Materials Project"}, "values": {"band_gap_eV": 2.03, "gap_type": "indirect", "valence_top_at": "zone-boundary point k = (0, 0.5, 0)", "conduction_bottom_at": "zone-boundary point k = (0, 0, 0.5)", "least_direct_gap_eV": 2.07, "least_direct_gap_at": "Γ", "sizes_of_the_largest_moments_within_atomic_spheres_μB": {"Mn": 4.29, "Co": 3.12, "O": 0.11}}, "ground_state": {"method": "r²SCAN+U", "program": "dft", "energy_above_hull_meV_per_atom": 58, "band_gap_eV": 0.76, "magnetic_order": "ferrimagnetic", "kind_of_order_is_decided_in_this_method": false}, "notes_on_the_results": {"notes": ["Both edges belong to the spin of the negative moments.", "The remaining notes are on the crystal's structure and ground state.", "The crystal's relaxation began in space group R3 with 36 atoms in the primitive cell, and didn't keep that symmetry."]}, "run_times": {"this_property": ["HSE06 single point with band energies (36 atoms, 3×3×3 k-mesh, bands at 9 k-points, spin-polarised): 2.1 min on 32 vCPUs (AMD EPYC)."]}}